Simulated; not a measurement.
{"formula": "CdFe2Br8", "space_group": "C2/m", "property": "band gap", "method": {"name": "HSE06, without phonons or spin–orbit coupling", "program": "dft", "known_error": "In our tests on 44 magnetic insulators of 3d metals, HSE06 missed the measured gap, mostly an edge of absorption, by 0.7 eV on average, and was usually too wide."}, "notes": ["Whether the gap is direct is judged in the zone of the magnetic cell, which is twice as large as the crystal's primitive cell and folds its bands.", "Excitations within a partly filled d shell can absorb light far below this gap.", "The remaining notes are on the crystal's structure and ground state.", "r²SCAN+U+rVV10 can choose the wrong magnetic order, or give one to a crystal that really has none."], "caution": "The crystal's structure or ground state is in some doubt; see the notes after the results.", "structure": {"cell": {"a": 13.583, "b": 7.858, "c": 6.408, "beta": 93.58}, "sites": [["Cd", "2a", 0, 0, 0], ["Fe", "4i", 0.1763, 0, 0.6249], ["Br", "4i", 0.1754, 0, 0.2548], ["Br", "4i", 0.3388, 0, 0.7476], ["Br", "8j", 0.0872, 0.2377, 0.7512]], "relaxed_in": "r²SCAN+U+rVV10 (U = 2.5 eV on Fe)", "starting_structure": "a calculated one from the Open Quantum Materials Database"}, "values": {"band_gap_eV": 2.73, "gap_type": "indirect", "least_direct_gap_eV": 2.78, "sizes_of_the_largest_moments_within_atomic_spheres_μB": {"Fe": 3.9, "Br": 0.18}}, "ground_state": {"method": "r²SCAN+U+rVV10", "program": "dft", "energy_above_hull_meV_per_atom": 52, "band_gap_eV": 2.06, "magnetic_order": "antiferromagnetic"}, "notes_on_the_results": {"notes": ["The remaining notes are on the crystal's structure and ground state.", "The crystal's relaxation moved far from the starting structure."]}, "run_times": {"this_property": ["HSE06 single point with band energies (22 atoms, 18 k-points, bands at 8 k-points, spin-polarised): 61 s on 32 vCPUs (Intel Xeon)."]}}